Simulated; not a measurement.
{"formula": "AlN", "crystal": "AlN", "space_group": "P6_3mc", "property": "how much a point defect lowers the lattice thermal conductivity", "of": {"defect": "Br on N's site", "site": "2b (0.3333, 0.6667, 0.3833)", "charge": 2, "unpaired_electrons": 0, "guest's_distance_from_that_site_in_r²SCAN_Å": 0.14, "masses_amu": {"Br": 79.9, "N": 14.0}, "1e20_per_cm3_as_percent_of_the_atoms": 0.1}, "series": ["Defects on N's site in AlN, at a charge of +2, as scatterers of heat", "Br on N's site in AlN, at each charge, as a scatterer of heat", "Br on N's site in different crystals, at a charge of +2, as a scatterer of heat"], "method": {"programs": "VASP 6.6.1 for the forces, phono3py 4.13 for three-phonon scattering and the Boltzmann equation, FourPhonon 1.3 for four-phonon scattering, and our own scripts for the sum over the three lowest branches, isotope scattering (by Tamura's formula), relaxations, force constants and T-matrix", "steps": ["The defect's spin and starting structure were taken from a separate search of ours in VASP, among several structures.", "It was relaxed in r²SCAN in supercells of 72 and 192 sites, and from r²SCAN's structure in HSE06 and in PBEsol in 72, each at that method's own lattice constants, in a uniform background charge. Since one k-point can distort a defect in the small supercell, r²SCAN relaxed it there with 3 symmetric ones, and the force that one alone then leaves was taken out of the other two methods' relaxations. Its distances and stretching constants are given for the large supercell in r²SCAN, and for the small one in the other two.", "In each of those, force constants were calculated for the guest and its first neighbours, and for any far-moved or spin-bearing atoms and their neighbours, by moves of ±0.02 Å, with symmetry used for equivalent atoms. In r²SCAN's small supercell that was done for the nearest 19 atoms, out to about the second neighbours, and every method takes the outer ones' part from there. HSE06 and PBEsol take the change from the small supercell to the large one from r²SCAN. Further out, to about 9 Å, the change in the force constants comes from the defect's strain and the pure crystal's third-order constants.", "Each phonon's rate of scattering is the T-matrix's, which holds to all orders for one defect in an endless crystal (after Mingo and others, 2010). It's averaged over the defect's orientations, multiplied by the concentration, and added to the phonon's other rates. A rate that is given for a frequency is a weighted mean over the phonons within about 12% of it, each scaled to it as the fourth power (or within about 20% and as the square, for the pure crystal's). So near a sharp resonance it can be far from the rate at that very frequency. Mass and bonds interfere, so their separate parts don't add up to the whole. A resonance here is a frequency at which one scattering channel's phase shift rises through an odd multiple of π/2, where that channel scatters as strongly as it can. It may be sharp or very broad, and is counted only if the shift goes on by at least 0.1π before it falls back. The shifts are found with the crystal's spectrum smoothed over about 0.2% of its highest frequency, so a resonance that needs a sharper feature of that spectrum, such as a flat band's edge, isn't counted. In 200 tests on coarser grids of frequencies and wavevectors, 96% gave the same result within 3%. In the others the lowest resonance moved by up to 60%, or was found on only one grid.", "The pure crystal was relaxed in each method, at 0 K and with no thermal expansion. HSE06's was relaxed in r²SCAN with the hybrid's change in the forces and stress added, as found in a supercell of 72 atoms.", "Its harmonic force constants come from moving each atom by ±0.02 Å, in r²SCAN in a supercell of 192 atoms. HSE06's and PBEsol's are those, plus the method's own difference from r²SCAN in 72 atoms. Each supercell has one k-point, away from Γ, and a cutoff of 420 eV. The dipoles' long-range part has VASP's Born charges in PBEsol, and the electronic permittivity in r²SCAN from our DFT code. It's multiplied by 1.01 in HSE06 and 0.92 in PBEsol, as fitted to their distant force constants.", "Its third- and fourth-order constants were fitted to the forces in small, randomly shaken supercells, in r²SCAN and in PBEsol. HSE06 has no fit of its own. It takes r²SCAN's, with the third order multiplied by 0.99, the ratio of the two methods' cubic forces in one shaken supercell.", "The conductivity is the lattice's alone, with three-phonon, four-phonon and natural isotope scattering, and is a mean over directions unless one is named. Relaxation times were summed over a mesh of 10,625 wavevectors, except in the three lowest branches, which our own script summed over 6,000 distinct ones that crowd towards Γ. There the three- and four-phonon rates are interpolated, with the three-phonon ones near Γ calculated on meshes two and four times as fine. For longer waves than were calculated, both are taken to fall as the square of the frequency. What the full solution of the Boltzmann equation adds to the relaxation times' result was taken from a mesh of 2,025 wavevectors, and the tunnelling between branches was added."], "known_error": "This method missed our pass mark against measurements at 300 K. For 11 impurities that give few free carriers, r²SCAN's added thermal resistivity is typically off by a factor of 1.6, either way, where the mark was 1.5. The worst three are off by 2.5 to 3, and the conductivity itself typically by 22%. Of 21 pairs of their samples that differ clearly, 15 are in the right order. A twelfth impurity gave no result. It's much worse for dopants that give free carriers. For five in Si, 3C-SiC and GaN, the measured added resistivity is typically four times r²SCAN's, and can be far more, probably because the carriers' own scattering is left out. So these values aren't those of a crystal with that many free carriers. The change in the force constants is cut off beyond the nearest atoms, in every method alike. Against r²SCAN's own forces for a frozen sound wave, on ten dopants, that put the bonds' part of the scattering off by about 10% in the middle of the acoustic band, and by a typical factor of 1.5 (2.7 at worst) at the lowest frequencies tested, either way. Against published calculations of 12 defects, r²SCAN's added resistivity is within 40% for nine. For three shallow dopants it's about two to four times smaller than theirs, which we haven't explained."}, "results": {"r²SCAN": {"mean_conductivity_at_300_K_without_free_carriers_W_per_m_K": {"pure": 339, "1e17 per cm³": 337, "1e18 per cm³": 324, "1e19 per cm³": 256, "1e20 per cm³": 121, "1e21 per cm³": 38.8}, "defects_per_cm3_that_lower_it_by": {"a tenth": 2.7e+18, "half": 4.4e+19}, "with_1e20_defects_per_cm3": {"fall_at_300_K_percent": 64, "added_thermal_resistivity_at_300_K_m_K_per_kW": 5.3, "conductivity_at_300_K_with_part_of_the_scattering_W_per_m_K": {"the change of mass alone": 154, "the change of the bonds alone": 189}, "other_conductivities_W_per_m_K": {"across c, at 300 K": {"pure": 347, "with_defects": 120}, "along c, at 300 K": {"pure": 324, "with_defects": 122}, "at 200 K": {"pure": 724, "with_defects": 168}, "at 400 K": {"pure": 219, "with_defects": 97.3}, "at 600 K": {"pure": 129, "with_defects": 71.5}, "with boundaries that limit free paths to 20 nm, at 300 K": {"pure": 36.8, "with_defects": 25.9}, "with boundaries that limit free paths to 100 nm, at 300 K": {"pure": 103, "with_defects": 48.9}, "with boundaries that limit free paths to 1000 nm, at 300 K": {"pure": 227, "with_defects": 75.5}}, "below_which_half_of_the_heat_is_carried_by_relaxation_times_at_300_K": {"frequency_THz": {"pure": 5.4}, "free_path_nm": {"pure": 280}}, "mean_scattering_rates_of_phonons_at_300_K_per_ns": {"2 THz": {"by_the_defects": 1.3, "by_their_mass_alone": 0.82, "by_their_bonds_alone": 0.18}, "3 THz": {"by_the_defects": 14, "by_their_mass_alone": 5.7, "by_their_bonds_alone": 1.2, "in_the_pure_crystal": 7.0}, "4 THz": {"by_the_defects": 260, "by_their_mass_alone": 31, "by_their_bonds_alone": 5.0, "in_the_pure_crystal": 13}, "6 THz": {"by_the_defects": 110, "by_their_mass_alone": 200, "by_their_bonds_alone": 140, "in_the_pure_crystal": 32}, "8 THz": {"by_the_defects": 140, "by_their_mass_alone": 60, "by_their_bonds_alone": 140, "in_the_pure_crystal": 63}, "12 THz": {"by_the_defects": 150, "by_their_mass_alone": 88, "by_their_bonds_alone": 140, "in_the_pure_crystal": 150}}}, "lowest_resonance": {"frequency_THz": 4.4}, "the_guest's_neighbours": [{"to": "3 Al", "distance_Å": 2.35, "stretching_constant_eV_per_Å2": 6.6}, {"to": "1 Al", "distance_Å": 2.51, "stretching_constant_eV_per_Å2": 2.6}], "N's_neighbours_in_the_pure_crystal": [{"to": "3 Al", "distance_Å": 1.89, "stretching_constant_eV_per_Å2": 9.0}, {"to": "1 Al", "distance_Å": 1.9, "stretching_constant_eV_per_Å2": 8.2}], "principal_stiffnesses_against_moving_that_atom_alone_eV_per_Å2": {"Br": [12.3, 14.2, 14.2], "N in the pure crystal": [21.3, 22.4, 22.4]}}, "HSE06": {"mean_conductivity_at_300_K_without_free_carriers_W_per_m_K": {"pure": 334, "1e17 per cm³": 333, "1e18 per cm³": 319, "1e19 per cm³": 252, "1e20 per cm³": 119, "1e21 per cm³": 38.3}, "defects_per_cm3_that_lower_it_by": {"a tenth": 2.7e+18, "half": 4.4e+19}, "with_1e20_defects_per_cm3": {"fall_at_300_K_percent": 64, "added_thermal_resistivity_at_300_K_m_K_per_kW": 5.4, "conductivity_at_300_K_with_part_of_the_scattering_W_per_m_K": {"the change of mass alone": 153, "the change of the bonds alone": 185}, "other_conductivities_W_per_m_K": {"across c, at 300 K": {"pure": 342, "with_defects": 119}, "along c, at 300 K": {"pure": 320, "with_defects": 121}, "at 200 K": {"pure": 712, "with_defects": 164}, "at 400 K": {"pure": 216, "with_defects": 96.2}, "at 600 K": {"pure": 127, "with_defects": 70.7}, "with boundaries that limit free paths to 20 nm, at 300 K": {"pure": 36.8, "with_defects": 25.8}, "with boundaries that limit free paths to 100 nm, at 300 K": {"pure": 102, "with_defects": 48.6}, "with boundaries that limit free paths to 1000 nm, at 300 K": {"pure": 224, "with_defects": 74.7}}, "below_which_half_of_the_heat_is_carried_by_relaxation_times_at_300_K": {"frequency_THz": {"pure": 5.3}, "free_path_nm": {"pure": 280}}, "mean_scattering_rates_of_phonons_at_300_K_per_ns": {"2 THz": {"by_the_defects": 1.3, "by_their_mass_alone": 0.84, "by_their_bonds_alone": 0.2, "in_the_pure_crystal": 3.3}, "3 THz": {"by_the_defects": 16, "by_their_mass_alone": 5.9, "by_their_bonds_alone": 1.3, "in_the_pure_crystal": 7.1}, "4 THz": {"by_the_defects": 300, "by_their_mass_alone": 32, "by_their_bonds_alone": 5.5, "in_the_pure_crystal": 14}, "6 THz": {"by_the_defects": 100, "by_their_mass_alone": 200, "by_their_bonds_alone": 150, "in_the_pure_crystal": 32}, "8 THz": {"by_the_defects": 150, "by_their_mass_alone": 60, "by_their_bonds_alone": 140, "in_the_pure_crystal": 65}, "12 THz": {"by_the_defects": 150, "by_their_mass_alone": 89, "by_their_bonds_alone": 140, "in_the_pure_crystal": 150}}}, "lowest_resonance": {"frequency_THz": 4.3}, "the_guest's_neighbours": [{"to": "3 Al"}, {"to": "1 Al"}], "N's_neighbours_in_the_pure_crystal": [{"to": "3 Al", "distance_Å": 1.89, "stretching_constant_eV_per_Å2": 8.8}, {"to": "1 Al", "distance_Å": 1.9, "stretching_constant_eV_per_Å2": 7.9}], "principal_stiffnesses_against_moving_that_atom_alone_eV_per_Å2": {"Br": [12.2, 13.9, 13.9], "N in the pure crystal": [21.2, 22.4, 22.4]}}, "PBEsol": {"mean_conductivity_at_300_K_without_free_carriers_W_per_m_K": {"pure": 308, "1e17 per cm³": 307, "1e18 per cm³": 294, "1e19 per cm³": 231, "1e20 per cm³": 108, "1e21 per cm³": 34.4}, "defects_per_cm3_that_lower_it_by": {"a tenth": 2.6e+18, "half": 4.2e+19}, "with_1e20_defects_per_cm3": {"fall_at_300_K_percent": 65, "added_thermal_resistivity_at_300_K_m_K_per_kW": 6.0, "conductivity_at_300_K_with_part_of_the_scattering_W_per_m_K": {"the change of mass alone": 141, "the change of the bonds alone": 166}, "other_conductivities_W_per_m_K": {"across c, at 300 K": {"pure": 314, "with_defects": 107}, "along c, at 300 K": {"pure": 297, "with_defects": 110}, "at 200 K": {"pure": 644, "with_defects": 146}, "at 400 K": {"pure": 201, "with_defects": 87.6}, "at 600 K": {"pure": 118, "with_defects": 64.9}, "with boundaries that limit free paths to 20 nm, at 300 K": {"pure": 35.5, "with_defects": 24.9}, "with boundaries that limit free paths to 100 nm, at 300 K": {"pure": 97.6, "with_defects": 46.2}, "with boundaries that limit free paths to 1000 nm, at 300 K": {"pure": 211, "with_defects": 70.2}}, "below_which_half_of_the_heat_is_carried_by_relaxation_times_at_300_K": {"frequency_THz": {"pure": 5.2}, "free_path_nm": {"pure": 260}}, "mean_scattering_rates_of_phonons_at_300_K_per_ns": {"2 THz": {"by_the_defects": 1.7, "by_their_mass_alone": 0.99, "by_their_bonds_alone": 0.26, "in_the_pure_crystal": 3.7}, "3 THz": {"by_the_defects": 25, "by_their_bonds_alone": 1.7, "in_the_pure_crystal": 7.8}, "4 THz": {"by_the_defects": 400, "by_their_mass_alone": 42, "by_their_bonds_alone": 7.9, "in_the_pure_crystal": 15}, "6 THz": {"by_the_defects": 97, "by_their_mass_alone": 160, "by_their_bonds_alone": 170, "in_the_pure_crystal": 36}, "8 THz": {"by_the_defects": 160, "by_their_mass_alone": 61, "by_their_bonds_alone": 150, "in_the_pure_crystal": 70}, "12 THz": {"by_the_defects": 130, "by_their_mass_alone": 100, "by_their_bonds_alone": 130, "in_the_pure_crystal": 180}}}, "lowest_resonance": {"frequency_THz": 4.0}, "the_guest's_neighbours": [{"to": "3 Al"}, {"to": "1 Al"}], "N's_neighbours_in_the_pure_crystal": [{"to": "3 Al", "distance_Å": 1.89, "stretching_constant_eV_per_Å2": 8.8}, {"to": "1 Al", "distance_Å": 1.9, "stretching_constant_eV_per_Å2": 7.9}], "principal_stiffnesses_against_moving_that_atom_alone_eV_per_Å2": {"Br": [11.5, 12.9, 12.9], "N in the pure crystal": [19.9, 21.1, 21.1]}}}, "structure": {"host": {"cell_in_Å": {"r²SCAN": {"a": 3.105, "c": 4.976}, "HSE06": {"a": 3.104, "c": 4.975}, "PBEsol": {"a": 3.113, "c": 4.982}}, "sites_in_r²SCAN": [["Al", "2b", 0.3333, 0.6667, 0.0017], ["N", "2b", 0.3333, 0.6667, 0.3833]], "starting_structure": "a measured one from the Crystallography Open Database"}, "the_guest's_place_in_r²SCAN_as_fractions_of_the_cell": [0.333, 0.667, 0.355], "nearby_atoms_in_r²SCAN_in_Å_from_the_guest_with_x_along_a_and_y_in_the_plane_of_a_and_b": [["Br", 0.0, 0.0, 0.0], ["Al", 1.89, -1.09, 0.88], ["Al", 0.0, 2.18, 0.88], ["Al", -1.89, -1.09, 0.88], ["Al", 0.0, 0.0, -2.51], ["N", 1.6, -0.92, -2.43], ["N", 0.0, 1.84, -2.43], ["N", -1.6, -0.92, -2.43], ["N", -1.57, 2.73, 0.13], ["N", 1.58, -2.73, 0.13], ["N", 3.15, 0.0, 0.13], ["N", 1.57, 2.73, 0.13], ["N", -3.15, 0.0, 0.13], ["N", -1.58, -2.73, 0.13], ["N", 1.57, -0.91, 2.68], ["N", 0.0, 1.82, 2.68], ["N", -1.57, -0.91, 2.68], ["Al", 0.0, 0.0, 3.25]]}, "notes": {"on all the methods": ["These values are for this defect alone, spread at random, with no clusters or precipitates. The higher concentrations may be far more than the crystal can dissolve.", "A charged defect comes with free carriers or with other defects that balance its charge, and their own scattering is left out, as is any heat that carriers conduct. For a shallow dopant, the free carriers can scatter more than the dopant does.", "The charge's pull on the ions is included only within the supercell. In 16 tests in r²SCAN, carrying it on to 11 Å by Coulomb's law typically raised the added resistivity by about 10% (from −4 to +21%), so it's probably a little low here, unless other charges screen that pull. The rates at the lowest frequencies typically rose by half, and at most nearly threefold, while some others fell. In 56 more tests it moved the lowest resonance by over 10% in about a tenth, and at most by a factor of two.", "Spin–orbit coupling is left out.", "In r²SCAN, the added resistivity at 1e20 per cm³ changes by 2.1% without the finest mesh of wavevectors, by relaxation times, and by 0.5% if the second neighbours' own force constants come from the strain alone.", "The pure crystal's own force constants and scattering rates were calculated once beforehand, in 203 core-hours, which the runs below leave out.", "VASP prints its BRMIX warning once in a charged cell's first, rough run, since that starts from neutral atoms' density. That one is harmless."]}, "run_times": ["r²SCAN relaxation in VASP, 2 runs (72 to 192 atoms): 1,013 to 1,334 s each on 32 vCPUs (AMD EPYC, Intel Xeon).", "r²SCAN relaxation in VASP (72 atoms): 58 s on 16 vCPUs (Intel Xeon).", "r²SCAN force constants in VASP (72 atoms): 1,386 s on 16 vCPUs (AMD EPYC).", "the change in the force constants, and the supercell's stability, 4 runs: 2 s each on 4 vCPUs (AMD EPYC).", "r²SCAN force constants in VASP, 4 runs (192 atoms): 1,433 to 1,784 s each on 32 vCPUs (AMD EPYC, Intel Xeon).", "the T-matrix, and the Boltzmann equation in phono3py, 3 runs: 229 to 296 s each on 16 vCPUs (AMD EPYC, Intel Xeon).", "the scattering's phase shifts, for any resonances, 3 runs: 47 to 89 s each on 16 vCPUs (AMD EPYC).", "HSE06 relaxation in VASP (72 atoms): 336 s on 16 vCPUs (AMD EPYC).", "HSE06 force constants in VASP, 2 runs (72 atoms): 994 to 2,180 s each on 16 vCPUs (AMD EPYC, Intel Xeon).", "PBEsol relaxation in VASP (72 atoms): 102 s on 16 vCPUs (AMD EPYC).", "PBEsol force constants in VASP (72 atoms): 637 s on 16 vCPUs (AMD EPYC)."]}